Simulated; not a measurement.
{"formula": "BaSrGdSbO6", "space_group": "P-1", "property": "relaxed structure and formation energy", "method": {"name": "r²SCAN", "program": "dft", "known_error": "On oxides and halides in our tests, it missed measured formation enthalpies by 0.07 eV per atom and volumes by 1% on average. Its competing phases and elements may have used any of our builds. Put on one zero, their energies agreed within 0.13 meV per atom in nine of ten, but about one magnetic run in fifty ended in another state."}, "notes": ["A learned potential took the relaxation's first steps, and DFT finished it. No distortion of lower symmetry was looked for, except any that an order of spins or orbitals brings, so the crystal may be unstable against one.", "The values with spin–orbit coupling rest on a further run, with no atom moved and the spins started along c. All the others leave it out.", "The hull is built from a list of measured and predicted phases of these elements, in the same method. Most of those were relaxed by a learned potential and then loosely by DFT, which in a few left the potential's cell as it was.", "A label such as Gd1 counts that element's sites, in the structure's order.", "The gap in r²SCAN is typically 20 to 30% too narrow, by our tests.", "r²SCAN can choose the wrong magnetic order, or give one to a crystal that really has none."], "caution": "Some of these results are doubtful; see the notes after them.", "structure": {"cell": {"a": 5.947, "b": 5.952, "c": 8.394, "alpha": 89.78, "beta": 89.76, "gamma": 89.76}, "sites": [["Ba", "2i", 0.0111, 0.5044, 0.7505], ["Sr", "2i", 0.481, 0.0017, 0.2512], ["Gd", "1a", 0, 0, 0], ["Gd", "1h", 0.5, 0.5, 0.5], ["Sb", "1b", 0, 0, 0.5], ["Sb", "1e", 0.5, 0.5, 0], ["O", "2i", 0.0366, 0.9523, 0.2665], ["O", "2i", 0.212, 0.2566, 0.4836], ["O", "2i", 0.2469, 0.2846, 0.0209], ["O", "2i", 0.2629, 0.7966, 0.54], ["O", "2i", 0.2895, 0.7559, 0.9581], ["O", "2i", 0.4844, 0.5657, 0.2332]], "relaxed_in": "r²SCAN", "before_relaxation": {"source": "a calculated one from the Alexandria database", "space_group": "P-1", "cell": {"a": 6.003, "b": 6.004, "c": 8.479, "alpha": 89.78, "beta": 89.78, "gamma": 89.82}, "sites": [["Ba", "2i", 0.013, 0.5048, 0.7503], ["Sr", "2i", 0.4791, 0.0018, 0.2511], ["Gd", "1a", 0, 0, 0], ["Gd", "1h", 0.5, 0.5, 0.5], ["Sb", "1b", 0, 0, 0.5], ["Sb", "1e", 0.5, 0.5, 0], ["O", "2i", 0.038, 0.9516, 0.2657], ["O", "2i", 0.2115, 0.2591, 0.4833], ["O", "2i", 0.2444, 0.2852, 0.0218], ["O", "2i", 0.2652, 0.7972, 0.5409], ["O", "2i", 0.2904, 0.7586, 0.9574], ["O", "2i", 0.4857, 0.5675, 0.234]]}}, "values": {"formation_energy_eV_per_atom": -2.886, "energy_above_hull_meV_per_atom": 14, "cohesive_energy_eV_per_atom": 5.63, "band_gap_eV": 4.57, "gap_is_direct": false, "least_direct_gap_eV": 4.72, "density_g_per_cm3": 6.71, "volume_Å3_per_atom": 14.86, "magnetic_order": "ferrimagnetic", "kind_of_order_is_decided_in_this_method": false, "net_moment_μB_per_formula_unit": 0.0, "formation_energy_with_spin_orbit_eV_per_atom": -2.882, "band_gap_with_spin_orbit_eV": 4.54, "dimensions_of_bonding": 3, "is_polar": false, "nearest_neighbours_Å": {"Sb–O": 1.99, "Gd–O": 2.25, "Sr–O": 2.6, "Ba–O": 2.74}, "neighbours": {"Ba": "10 O at 2.74 to 3.25 Å [2 more O at 3.40 to 3.45 Å]", "Sr": "12 O at 2.60 to 3.36 Å [distorted SrO₁₂ cuboctahedron]", "Gd1 and Gd2": "6 O at 2.25 to 2.28 Å [GdO₆ octahedron]", "Sb1 and Sb2": "6 O at 1.99 to 2.00 Å [SbO₆ octahedron]", "O1": "1 Sb at 1.99 Å, 1 Gd at 2.27 Å, 2 Sr at 2.66 and 3.32 Å and 2 Ba at 2.74 and 3.25 Å", "O2": "1 Sb at 1.99 Å, 1 Gd at 2.25 Å, 2 Ba at 2.76 and 2.93 Å and 2 Sr at 2.94 and 3.26 Å", "O3": "1 Sb at 1.99 Å, 1 Gd at 2.25 Å, 2 Ba at 2.76 and 2.97 Å and 2 Sr at 2.91 and 3.27 Å", "O4 and O5": "1 Sb at 2.00 Å, 1 Gd at 2.28 Å, 2 Sr (1 at 2.62 to 2.65 and 1 at 3.00 to 3.09 Å) and 1 Ba at 2.84 to 2.89 Å", "O6": "1 Sb at 2.00 Å, 1 Gd at 2.27 Å, 1 Sr at 2.60 Å and 2 Ba at 2.98 and 3.03 Å"}, "shortest_distances_of_other_pairs_Å": {"Sr–Sb": 3.53, "Sr–Gd": 3.56, "Ba–Gd": 3.58, "Ba–Sb": 3.59}, "lowest_mixture_of_other_formulas": [{"formula": "Ba2GdSbO6", "space_group": "Fm-3m", "share_of_atoms": 0.5, "formation_energy_eV_per_atom": -2.904, "structure_is_from": "the Materials Project"}, {"formula": "Sr2GdSbO6", "space_group": "P2_1/c", "share_of_atoms": 0.5, "formation_energy_eV_per_atom": -2.894, "structure_is_by_analogy": true}], "energy_above_that_mixture_meV_per_atom": 14}, "notes_on_the_results": {"notes": ["The lowest orders that were compared lie within 1 meV per magnetic atom of each other, so in this method the crystal would order only below about 10 K, if at all, unless other pairs of spins couple more strongly.", "Through its 10 O, Ba shares faces with 3 Sr, 2 Gd and 2 Sb, edges with 2 Ba, 1 Sr, 2 Gd and 2 Sb, and corners with 4 Ba and 6 Sr. Through its 12 O, Sr shares faces with 3 Ba, 2 Sr, 4 Gd and 4 Sb, an edge with 1 Ba, and corners with 6 Ba and 4 Sr. Through its 6 O, each Gd shares faces with 2 Ba and 4 Sr, edges with 2 Ba, and corners with 6 Sb. Through its 6 O, each Sb shares faces with 2 Ba and 4 Sr, edges with 2 Ba, and corners with 6 Gd.", "The formation energy is relative to bcc Ba, fcc Sr (ferromagnetic in r²SCAN, unlike the real metal; the moments lower that metal by about 8 meV per Sr atom), ferromagnetic hcp Gd, rhombohedral Sb and O₂ molecules.", "Another structure of this formula, one from the Materials Project in space group P222, lies 2 meV per atom above the crystal, which counts as a tie, and has nearly the same volume.", "The magnetic order is undecided, since the lowest states are too close to rank with confidence. Its opposed Gd moments are equal, as in an antiferromagnet, and it counts as ferrimagnetic only because no symmetry relates their sites.", "The gap depends on the order: in r²SCAN and on the same k-points, another state, with a net moment of 7.0 μB per formula unit, has a gap that is 0.13 eV narrower.", "The band gap runs from the top of the valence bands at the zone-boundary point k = (0, 0.5, 0.5) in the spin of the positive moments to the bottom of the conduction bands at Γ in the other. The least direct gap within one spin lies at Γ. Here k is in the reciprocal axes of the conventional cell."]}, "run_times": {"relaxation_and_ground_state": ["The learned potential PET-OMat, first guess at the structure, which DFT may not use (20 atoms): 7 s on 4 vCPUs (Intel Xeon).", "r²SCAN single point, 16 runs (spin-polarised): from 10 s (20 atoms, 36 k-points) to 64 s (40 atoms, 90 k-points) on 16 vCPUs (Intel Xeon), summing to 6.0 min.", "r²SCAN single point, 6 runs (20 atoms, 24 k-points, spin-polarised, light settings): 26 to 31 s each on 4 vCPUs (Intel Xeon), summing to 2.9 min.", "r²SCAN relaxation (20 atoms, 36 k-points, spin-polarised, 5 steps): 32 s on 16 vCPUs (Intel Xeon).", "r²SCAN single point with band energies, 3 runs (20 atoms, spin-polarised): from 16 s (24 k-points, bands at 12 k-points) to 60 s (180 k-points, bands at 132 k-points) on 16 vCPUs (Intel Xeon), summing to 2.2 min.", "r²SCAN+SOC single point with band energies (20 atoms, 24 k-points, bands at 12 k-points): 29 s on 16 vCPUs (Intel Xeon).", "Together these used 2.7 vCPU-hours."]}}